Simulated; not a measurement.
{"material": "Zr₅Ge₃ on GaN(000-1)", "family": "contacts to nitride semiconductors", "design": {"semiconductor": "GaN", "face": "(000-1)", "contact": "Zr5Ge3"}, "name": "Zr₅Ge₃ on GaN(000-1)", "semiconductor": "GaN", "semiconductor_face": "(000-1)", "contact": "Zr5Ge3", "contact_structure": "Mn₅Si₃ type", "contact_space_group": "P6_3/mcm", "spin": "none, so any magnetic order is left out", "terminating_element": null, "segregated_element": null, "method": "Periodic cells of alternating semiconductor and contact, each with two interfaces and its own orientation of the contact, which takes the strain. The learned potential PET-MAD chose each cell's endings and arrangement. Our DFT code then relaxed all but the semiconductor's middle in r²SCAN (PAW, 480 eV). A barrier joins r²SCAN's Fermi level to the bulk's HSE06 band edges through the electrostatic potential in that middle, with spin–orbit coupling in the valence edge. It is the named face's, and the interface energy is the mean of that face's and the opposite one's. The interface energy is against the bulk semiconductor and the strained contact, whose strain energy is the learned potential's, at the chemical potentials given, which are in the middle of any range that is left free, and against the pure element for any added atoms. That with no reservoir has each cell at the potentials that favour it least, of those that the two crystals allow. A relaxation has settled once its forces are under 0.12 eV/Å and the next step promises under 0.03 eV, or once they are under 0.35 eV/Å and two steps have gained under 0.03 eV.", "check_against_measurements": {"summary": "This method failed its comparison with measurements on such contacts. Against published electron barriers of 13 contacts on GaN and AlN, it was 1.16 eV off (root mean square), though studies of n-type and p-type layers differ by more than that among themselves. Within one study, the difference between two contacts was 1.00 eV off, which is worse than the 0.42 eV of predicting none. AlGaN₂, BN, most compounds and interface energies are unchecked. That comparison came before the search was made to favour stoichiometric faces, and a rerun of most of its cases was still worse than predicting none. The calculated gaps of GaN and AlN are 3.15 and 5.61 eV, against a measured 3.43 (Liu et al., MRS Proceedings) and 6.02 (Physical Review B 82, 075208, 2010). So these values are this method's, and aren't known to be a real contact's.", "properties": {}}, "notes": ["on this polar face the barrier is rough, as the potential's slope in the semiconductor's middle is followed in a straight line to the face", "every interface is clean and at 0 K; the search lets the outer 3 to 4 Å of each crystal mix, which for a reactive metal can take up most or all of the contact, as that may be only 11 Å thick", "the search is short and can miss the lowest arrangement, and the barriers have no image lowering or band bending", "the k-mesh is shifted to leave out the zone's centre, so states at a band's very edge aren't sampled; a negative barrier means that the Fermi level lies in the band, and its size is rough", "VASP supplied the band edges' small steps from the k-mesh to the true extrema, and the spin–orbit shift", "in choosing the cells, any more or less N than a stoichiometric face has was priced at whichever end of the semiconductor's range of chemical potentials favours it least", "the search could add or remove outer atoms, so the element that meets the contact needn't be the one that usually ends this face"], "caution": "Some of these results are doubtful; see the notes after them.", "electron_barrier_eV": 0.8, "hole_barrier_eV": 2.36, "hse06_band_gap_eV": 3.15, "interface_energy_J_per_m2": 0.95, "interface_energy_with_no_reservoir_J_per_m2": 1.38, "values_are": "means over the cells", "cells_without_a_result": 0, "barrier_standard_error_eV": 0.27, "barrier_standard_error_is": "from the 0.27 eV by which such a contact's cells usually scatter", "chemical_potentials_against_the_elements_eV": {"Ga": -0.65, "N": -0.65, "Zr": -0.71, "Ge": -1.18}, "cells": [{"contact_face": "(0001)", "contact_strains_percent": [4.4, 4.4], "area_angstrom2": 61.6, "formula": "Ga57Ge18N61Zr31", "electron_barrier_eV": 0.8, "hole_barrier_eV": 2.36, "interface_energy_J_per_m2": 0.95, "rough_electron_barrier_at_the_opposite_face_eV": 1.25, "depth_of_the_deepest_atom_whose_bonding_differs_from_the_bulks_angstrom": 5.2, "k_mesh": [4, 4, 1], "largest_force_eV_per_angstrom": 0.128, "relaxation_settled": true, "thickest_mixed_layer_angstrom": 4.1, "contact_atoms": 49, "contact_atoms_over_3.6_angstrom_from_the_semiconductors": 24, "structure_from_the_learned_potential": {"lattice_angstrom": [[6.377, 5.523, 0.0], [-7.971, 2.761, 0.0], [5.889, 0.011, 39.26]], "species": ["N", "Zr", "Zr", "Ge", "Zr", "Zr", "Ge", "Ge", "Zr", "N", "Zr", "N", "Zr", "Ga", "N", "Zr", "Ga", "N", "N", "Ga", "N", "Ga", "Ga", "N", "N", "N", "Ga", "Ga", "N", "Ga", "Ga", "Ga", "Ga", "Ga", "Ga", "Ga", "Ga", "N", "N", "N", "N", "N", "N", "N", "Ga", "Ga", "Ga", "Ga", "Ga", "Ga", "Ga", "N", "N", "N", "N", "N", "N", "N", "Ga", "Ga", "Ga", "Ga", "Ga", "Ga", "Ga", "N", "N", "N", "N", "N", "N", "N", "Ga", "Ga", "Ga", "Ga", "Ga", "Ga", "Ga", "N", "N", "N", "N", "N", "N", "N", "Ga", "Ga", "Ga", "Ga", "Ga", "Ga", "Ga", "N", "N", "N", "N", "N", "N", "N", "Ga", "Ga", "Ga", "Ga", "Ga", "Ga", "Ga", "N", "N", "N", "N", "N", "N", "N", "Ga", "Ga", "Ga", "Ga", "Ga", "Ga", "Ga", "N", "N", "N", "N", "N", "N", "N", "Ge", "Ge", "Ge", "Zr", "Zr", "Zr", "Zr", "Zr", "N", "Ge", "Ge", "Ge", "Zr", "Zr", "Zr", "Zr", "Zr", "Ge", "Ge", "Ge", "Zr", "Zr", "Zr", "Zr", "Zr", "Ge", "Ge", "Ge", "Zr", "Zr", "Zr", "Zr", "Zr", "Ge", "Ge", "Ge", "Zr", "Zr", "Zr"], "cartesian_positions_angstrom": [[0.518, 7.409, -14.65], [-1.096, 2.686, -14.254], [3.697, 3.587, -14.085], [1.462, 2.149, -13.112], [-1.244, 7.856, -13.172], [-4.363, 2.899, -13.116], [3.712, 6.16, -13.014], [-2.052, 5.039, -12.927], [0.755, 5.188, -12.364], [0.606, 7.224, -11.955], [-0.822, 2.285, -11.134], [6.022, 5.623, -10.952], [-3.225, 6.758, -10.917], [2.053, 3.105, -10.767], [0.379, 4.183, -10.608], [-6.25, 3.033, -10.526], [-3.228, 3.684, -9.72], [-1.53, 2.739, -9.169], [-3.068, 5.64, -9.164], [0.048, 3.87, -8.615], [-4.859, 2.723, -9.002], [3.17, 3.759, -8.36], [-1.544, 1.378, -7.713], [-7.959, 2.806, -7.493], [3.214, 5.635, -7.587], [-0.048, 5.543, -7.593], [1.574, 6.648, -7.895], [-1.929, 6.31, -7.696], [1.635, 2.777, -7.606], [-6.076, 3.541, -7.578], [-4.806, 2.785, -5.536], [-3.136, 5.538, -5.618], [-1.623, 2.704, -5.611], [0.0, 5.495, -5.529], [-0.008, 0.008, -5.46], [1.579, 2.825, -5.543], [3.194, 5.501, -5.524], [-6.413, 3.748, -4.853], [3.202, 3.67, -4.907], [-3.187, 3.688, -4.901], [-1.536, 6.456, -4.84], [-1.616, 0.866, -4.83], [-0.031, 3.672, -4.905], [1.596, 6.428, -4.9], [-6.377, 3.682, -2.917], [3.188, 3.682, -2.917], [-3.188, 3.682, -2.917], [-1.594, 6.443, -2.917], [-1.594, 0.92, -2.917], [0.0, 3.682, -2.917], [1.594, 6.443, -2.917], [-4.783, 2.761, -2.277], [-3.188, 5.522, -2.277], [-1.594, 2.761, -2.277], [0.0, 5.522, -2.277], [0.0, 0.0, -2.277], [1.594, 2.761, -2.277], [3.188, 5.522, -2.277], [-4.783, 2.761, -0.32], [-3.188, 5.522, -0.32], [-1.594, 2.761, -0.32], [0.0, 5.522, -0.32], [0.0, 0.0, -0.32], [1.594, 2.761, -0.32], [3.188, 5.522, -0.32], [-6.377, 3.682, 0.32], [3.188, 3.682, 0.32], [-3.188, 3.682, 0.32], [-1.594, 6.443, 0.32], [-1.594, 0.92, 0.32], [0.0, 3.682, 0.32], [1.594, 6.443, 0.32], [-6.377, 3.682, 2.277], [3.188, 3.682, 2.277], [-3.188, 3.682, 2.277], [-1.594, 6.443, 2.277], [-1.594, 0.92, 2.277], [0.0, 3.682, 2.277], [1.594, 6.443, 2.277], [-4.783, 2.761, 2.917], [-3.188, 5.522, 2.917], [-1.594, 2.761, 2.917], [0.0, 5.522, 2.917], [0.0, 0.0, 2.917], [1.594, 2.761, 2.917], [3.188, 5.522, 2.917], [-4.779, 2.765, 4.863], [-3.187, 5.526, 4.866], [-1.596, 2.766, 4.865], [-0.001, 5.528, 4.863], [0.001, -0.0, 4.865], [1.598, 2.766, 4.865], [3.189, 5.523, 4.863], [-6.375, 3.684, 5.503], [3.191, 3.685, 5.519], [-3.19, 3.686, 5.519], [-1.595, 6.443, 5.519], [-1.595, 0.921, 5.503], [-0.0, 3.686, 5.503], [1.595, 6.445, 5.507], [-0.002, 3.692, 7.442], [-6.37, 3.684, 7.442], [-1.598, 0.919, 7.442], [1.595, 6.447, 7.447], [3.198, 3.689, 7.468], [-3.196, 3.692, 7.467], [-1.596, 6.437, 7.468], [-1.592, 2.759, 8.079], [1.588, 2.766, 8.081], [0.004, 0.009, 8.082], [-4.789, 2.759, 8.111], [3.186, 5.534, 8.111], [0.008, 5.524, 8.11], [-3.189, 5.526, 8.145], [-1.594, 2.738, 10.001], [1.572, 2.782, 10.003], [-7.943, 2.78, 10.004], [3.153, 5.552, 10.059], [0.041, 5.547, 10.058], [-4.784, 2.723, 10.059], [-3.187, 5.527, 10.12], [-3.168, 3.64, 10.662], [-1.561, 6.487, 10.662], [3.14, 3.695, 10.666], [-1.571, 0.902, 10.698], [-0.032, 3.678, 10.696], [-6.366, 3.719, 10.698], [1.595, 6.448, 10.805], [-3.212, 3.164, 12.605], [-1.125, 6.688, 12.605], [2.748, 3.97, 12.609], [-1.511, 0.641, 12.806], [-0.288, 3.758, 12.804], [-6.169, 3.898, 12.809], [1.598, 6.448, 13.216], [-3.186, 5.53, 14.005], [-0.0, 1.843, 14.09], [3.818, 5.202, 15.371], [-0.589, 5.14, 15.364], [-4.812, 3.468, 15.371], [1.521, 3.112, 15.406], [-7.629, 2.659, 15.414], [-1.854, 2.52, 15.408], [1.594, 6.446, 16.596], [-3.183, 5.521, 16.741], [-0.962, 6.946, 18.092], [-3.059, 2.876, 18.079], [2.437, 3.967, 18.084], [4.733, 5.931, 18.085], [-5.913, 3.882, 18.083], [-0.409, 3.986, 18.063], [1.604, 6.432, 19.447], [-3.186, 5.508, 19.455], [-4.914, 3.51, 20.848], [3.933, 5.229, 20.855], [-0.595, 5.001, 20.82], [1.649, 3.246, 20.818], [-1.179, 7.958, 20.857], [-2.041, 2.524, 20.811], [1.602, 6.4, 22.251], [-3.179, 5.485, 22.204], [-0.943, 6.779, 23.624], [-3.144, 2.866, 23.557], [2.551, 3.991, 23.563], [4.936, 6.001, 23.58], [-6.099, 3.877, 23.602], [-0.359, 3.776, 23.492]]}, "structure_relaxed_in_r2scan": {"lattice_angstrom": [[6.377, 5.523, 0.0], [-7.971, 2.761, 0.0], [5.676, 0.036, 39.353]], "species": ["N", "Zr", "Zr", "Ge", "Zr", "Zr", "Ge", "Ge", "Zr", "N", "Zr", "N", "Zr", "Ga", "N", "Zr", "Ga", "N", "N", "Ga", "N", "Ga", "Ga", "N", "N", "N", "Ga", "Ga", "N", "Ga", "Ga", "Ga", "Ga", "Ga", "Ga", "Ga", "Ga", "N", "N", "N", "N", "N", "N", "N", "Ga", "Ga", "Ga", "Ga", "Ga", "Ga", "Ga", "N", "N", "N", "N", "N", "N", "N", "Ga", "Ga", "Ga", "Ga", "Ga", "Ga", "Ga", "N", "N", "N", "N", "N", "N", "N", "Ga", "Ga", "Ga", "Ga", "Ga", "Ga", "Ga", "N", "N", "N", "N", "N", "N", "N", "Ga", "Ga", "Ga", "Ga", "Ga", "Ga", "Ga", "N", "N", "N", "N", "N", "N", "N", "Ga", "Ga", "Ga", "Ga", "Ga", "Ga", "Ga", "N", "N", "N", "N", "N", "N", "N", "Ga", "Ga", "Ga", "Ga", "Ga", "Ga", "Ga", "N", "N", "N", "N", "N", "N", "N", "Ge", "Ge", "Ge", "Zr", "Zr", "Zr", "Zr", "Zr", "N", "Ge", "Ge", "Ge", "Zr", "Zr", "Zr", "Zr", "Zr", "Ge", "Ge", "Ge", "Zr", "Zr", "Zr", "Zr", "Zr", "Ge", "Ge", "Ge", "Zr", "Zr", "Zr", "Zr", "Zr", "Ge", "Ge", "Ge", "Zr", "Zr", "Zr"], "cartesian_positions_angstrom": [[0.742, 7.384, -14.729], [-0.837, 2.683, -14.283], [3.818, 3.555, -14.149], [1.679, 2.06, -13.117], [-1.011, 7.779, -13.214], [-4.171, 2.847, -13.175], [4.027, 6.129, -13.098], [-1.888, 5.029, -13.024], [0.868, 5.1, -12.361], [0.847, 7.114, -12.033], [-0.597, 2.168, -11.132], [6.29, 5.544, -10.999], [-3.005, 6.684, -11.003], [2.294, 3.072, -10.825], [0.594, 4.084, -10.598], [-5.954, 3.017, -10.636], [-3.077, 3.661, -9.783], [-1.38, 2.697, -9.217], [-2.896, 5.683, -9.185], [0.244, 3.787, -8.626], [-4.74, 2.672, -8.999], [3.592, 3.579, -7.81], [-1.494, 1.395, -7.724], [-7.875, 2.83, -7.498], [3.313, 5.61, -7.529], [0.058, 5.516, -7.613], [1.704, 6.592, -7.923], [-1.621, 6.459, -7.953], [1.76, 2.779, -7.584], [-5.99, 3.552, -7.632], [-4.812, 2.793, -5.553], [-3.218, 5.548, -5.598], [-1.617, 2.714, -5.622], [0.001, 5.49, -5.535], [-0.001, 0.008, -5.472], [1.565, 2.806, -5.53], [3.2, 5.533, -5.485], [-6.416, 3.733, -4.837], [3.151, 3.701, -4.855], [-3.193, 3.693, -4.903], [-1.578, 6.434, -4.896], [-1.599, 0.878, -4.816], [-0.034, 3.678, -4.9], [1.581, 6.441, -4.892], [-6.377, 3.682, -2.917], [3.188, 3.682, -2.917], [-3.188, 3.682, -2.917], [-1.594, 6.443, -2.917], [-1.594, 0.92, -2.917], [0.0, 3.682, -2.917], [1.594, 6.443, -2.917], [-4.783, 2.761, -2.277], [-3.188, 5.522, -2.277], [-1.594, 2.761, -2.277], [0.0, 5.522, -2.277], [0.0, 0.0, -2.277], [1.594, 2.761, -2.277], [3.188, 5.522, -2.277], [-4.783, 2.761, -0.32], [-3.188, 5.522, -0.32], [-1.594, 2.761, -0.32], [0.0, 5.522, -0.32], [0.0, 0.0, -0.32], [1.594, 2.761, -0.32], [3.188, 5.522, -0.32], [-6.377, 3.682, 0.32], [3.188, 3.682, 0.32], [-3.188, 3.682, 0.32], [-1.594, 6.443, 0.32], [-1.594, 0.92, 0.32], [0.0, 3.682, 0.32], [1.594, 6.443, 0.32], [-6.377, 3.682, 2.277], [3.188, 3.682, 2.277], [-3.188, 3.682, 2.277], [-1.594, 6.443, 2.277], [-1.594, 0.92, 2.277], [0.0, 3.682, 2.277], [1.594, 6.443, 2.277], [-4.783, 2.761, 2.917], [-3.188, 5.522, 2.917], [-1.594, 2.761, 2.917], [0.0, 5.522, 2.917], [0.0, 0.0, 2.917], [1.594, 2.761, 2.917], [3.188, 5.522, 2.917], [-4.776, 2.762, 4.866], [-3.186, 5.522, 4.87], [-1.595, 2.763, 4.867], [-0.001, 5.525, 4.866], [0.002, -0.004, 4.867], [1.6, 2.763, 4.867], [3.19, 5.518, 4.866], [-6.373, 3.681, 5.497], [3.194, 3.68, 5.521], [-3.187, 3.686, 5.521], [-1.595, 6.441, 5.52], [-1.593, 0.92, 5.498], [0.002, 3.683, 5.498], [1.597, 6.443, 5.503], [0.003, 3.687, 7.441], [-6.367, 3.68, 7.44], [-1.594, 0.916, 7.441], [1.599, 6.442, 7.45], [3.205, 3.683, 7.478], [-3.19, 3.692, 7.478], [-1.595, 6.432, 7.477], [-1.584, 2.754, 8.076], [1.591, 2.76, 8.076], [0.007, 0.008, 8.074], [-4.786, 2.758, 8.097], [3.194, 5.53, 8.1], [0.011, 5.517, 8.097], [-3.184, 5.523, 8.162], [-1.589, 2.735, 10.01], [1.577, 2.78, 10.009], [-7.938, 2.772, 10.006], [3.152, 5.553, 10.062], [0.055, 5.545, 10.059], [-4.779, 2.707, 10.058], [-3.181, 5.523, 10.158], [-3.163, 3.628, 10.662], [-1.549, 6.486, 10.663], [3.14, 3.692, 10.668], [-1.566, 0.901, 10.702], [-0.02, 3.676, 10.699], [-6.363, 3.708, 10.698], [1.6, 6.443, 10.763], [-3.285, 3.194, 12.639], [-1.103, 6.597, 12.64], [2.833, 4.031, 12.646], [-1.498, 0.565, 12.802], [-0.313, 3.788, 12.808], [-6.088, 3.93, 12.793], [1.598, 6.447, 13.346], [-3.167, 5.528, 14.039], [0.014, 1.842, 13.963], [3.842, 5.205, 15.37], [-0.583, 5.14, 15.371], [-4.813, 3.468, 15.366], [1.588, 3.168, 15.348], [-7.599, 2.616, 15.363], [-1.916, 2.529, 15.352], [1.615, 6.437, 16.618], [-3.19, 5.508, 16.761], [-0.953, 6.935, 18.092], [-3.043, 2.871, 18.095], [2.439, 3.958, 18.093], [4.733, 5.923, 18.093], [-5.893, 3.873, 18.08], [-0.397, 3.956, 18.081], [1.609, 6.427, 19.473], [-3.187, 5.514, 19.472], [-4.911, 3.51, 20.875], [3.936, 5.237, 20.881], [-0.593, 5.036, 20.856], [1.653, 3.24, 20.833], [-1.179, 7.999, 20.84], [-2.034, 2.531, 20.838], [1.622, 6.412, 22.285], [-3.183, 5.483, 22.244], [-0.951, 6.8, 23.621], [-3.126, 2.892, 23.603], [2.558, 3.992, 23.59], [4.939, 6.047, 23.611], [-6.076, 3.911, 23.635], [-0.353, 3.8, 23.544]]}}], "notes_on_the_results": {"notes": ["in its cell the two crystals have mixed, so the interface isn't abrupt: the barrier there is that of the mixed layer found, and not of the contact's own crystal and face, and the interface energy includes the heat of that reaction, as far as this thin cell and short search let it go", "the search could add or remove atoms at the chemical potentials given, as if from a reservoir, and the interface energy includes what that gained; had the two crystals been their only source, with pure elements left over, the same cells would give 1.38 J/m², or less if those elements reacted in turn"]}, "run_times": ["structure search with the learned potential PET-MAD (167 atoms): 714 s on 16 vCPUs (Intel Xeon).", "r²SCAN relaxation in our DFT code (167 atoms): 391 s on 16 vCPUs (Intel Xeon).", "r²SCAN single point in our DFT code (167 atoms): 1,005 s on 16 vCPUs (Intel Xeon)."]}